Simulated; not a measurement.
{"formula": "SrSO4", "space_group": "Pnma", "property": "the electronic and static permittivities, Born charges and optical vibrations at Γ", "method": {"name": "the dielectric response, starting from the crystal as relaxed in revPBE", "program": "our DFT code", "run_in": "revPBE", "as_run": ["Our DFT code calculated the response to a field and the vibrations at Γ by perturbation theory in revPBE, for the relaxed crystal."], "by_quantity": ["birefringence: revPBE, of the electrons alone, at long wavelengths; in size", "refractive index: revPBE, of the electrons alone, at long wavelengths"], "in_general": "Perturbation theory gives the electronic permittivity and, except in most magnets, the Born charges. Where it can't take the ground state's functional, another stands in. Harmonic vibrations give the ions' part. Against measurements, r²SCAN's electronic permittivity was typically 5% off (HSE06's 2%), at worst 31% high or 66% low, and the top frequency 3%. Across 120 crystals, r²SCAN's static permittivity was typically 4% off below 20, and 21% above. Our DFT code gives the electrons' response and force constants. A repeat uses VASP. Our own scripts take slopes where runs give only forces or Berry phases, impose symmetry and sum rules, find the modes, and apply Gonze and Lee's formulas."}, "notes": ["Our DFT code calculated the response to a field and the vibrations at Γ by perturbation theory in revPBE, for the relaxed crystal."], "caution": "Some of these results are doubtful; see the notes after them.", "structure": {"cell": {"a": 8.568, "b": 5.565, "c": 7.07}, "sites": [["Sr", "4c", 0.1862, 0.25, 0.1579], ["S", "4c", 0.059, 0.25, 0.6821], ["O", "4c", 0.1878, 0.25, 0.5393], ["O", "4c", 0.4024, 0.25, 0.9069], ["O", "8d", 0.0755, 0.0298, 0.8065]], "relaxed_in": "revPBE", "starting_structure": "a measured one from the Crystallography Open Database"}, "values": {"electronic_permittivity": 2.69, "static_permittivity": null, "refractive_index": 1.639, "birefringence": 0.009, "lowest_optical_vibration_at_Γ_in_cm⁻¹": -41, "highest_vibration_at_Γ_without_the_longitudinal_shift_in_cm⁻¹": 1181, "highest_vibration_at_Γ_with_the_longitudinal_shift_in_cm⁻¹": 1197}, "notes_on_the_results": {"notes": ["Electronic permittivity ε∞, with the ions held: 2.70 along a, 2.68 along b and 2.68 along c, with a mean of 2.69. Well below the gap and above the vibrations, the mean gives a refractive index of 1.639, and the birefringence is 0.009.", "Born charges in e, as means over directions: Sr +2.66 (principal values +2.42, +2.57 and +3.00), S +3.35, O1 −1.47 (principal values −2.23, −1.12 and −1.05), O2 −1.46 (principal values −2.45, −0.99 and −0.94), O3 −1.55 (principal values −2.30, −1.21 and −1.13).", "The static permittivity is too unsure to count as a result. A vibration at Γ is imaginary, at 41i cm⁻¹, so in revPBE the crystal would distort, unless zero-point motion or heat holds it. The ions' response holds only at a minimum. Moving the atoms along the vibration at 41i cm⁻¹ would lower the space group to P2_1/c. As calculated, the static permittivity would be 10.6 along a, 234 along b and 12.4 along c, with a mean of 85.6.", "Optical vibrations at Γ, without the longitudinal shift, run from 41i to 1181 cm⁻¹, and number 69. The lowest one's kinetic energy is 60% Sr and 40% O, and the highest one's 55% O and 45% S. With the field that a long polar wave brings, the highest frequency in any direction is 1197 cm⁻¹.", "By site, the lowest vibration's kinetic energy is 60% Sr, 17% O3 and 17% O2."], "on_the_method": {"caveats": ["The static permittivity is too unsure to count as a result. A vibration at Γ is imaginary, at 41i cm⁻¹, so in revPBE the crystal would distort, unless zero-point motion or heat holds it."]}}, "run_times": {"this_calculation": ["Our DFT code, revPBE DFPT Γ-point phonons, permittivity and Born charges with their ground state (24 atoms, 36 k-points): 2.4 min on 16 vCPUs (AMD EPYC)."]}}